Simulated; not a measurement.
{"property": "XPS core-level shifts at a defect", "host": "monoclinic ZrO₂", "formula": "ZrO2", "space_group": "P2_1/c", "defect": "Rh on a site of Zr", "symbol": "Rh_Zr(-3)", "charge": -3, "series": ["Core-level shifts of Rh in monoclinic ZrO₂", "Core-level shifts of the host's atoms around a guest on a site of Zr in monoclinic ZrO₂"], "method": "Every value is calculated by DFT, and not measured, in the plane-wave PAW program VASP 6.6.1. The cell has 144 sites, on a lattice from r²SCAN in our DFT code, with one mean-value k-point, a cutoff of 410 eV and the PAW files O, Rh_pv and Zr_sv. The start is the lowest state of this charge in an earlier search of many sites, shapes and spins, in r²SCAN and HSE06. Its relaxation is in the meta-GGA r²SCAN, as a closed shell. That state's bonds, charges and core levels are used to choose at most three atoms, within 5.5 Å of the defect. On that structure, r²SCAN, the screened hybrid HSE06 and the GGA PBEsol give each one's binding energy as the difference of two total energies (ΔSCF), without and with a whole core hole. Its electron leaves the cell, the valence electrons relax, and the atoms and the other core electrons are held. The hole has no spin, and there is no spin–orbit coupling. Such an energy holds a constant of the PAW file, so only its shift is given, from a reference in the same supercell. Our own code aligns each cell with the perfect one by its far atoms' core levels, and takes out the potential of a charged defect's images, as Kumagai and Oba's point charges (Phys. Rev. B 89, 195205) in the crystal's calculated static permittivity. Bader charges are from critic2, with the smooth valence density summed in the whole density's basins, so they can differ from all-electron ones. The warm-ups start from neutral atoms' density, which in a charged cell draws a harmless warning from VASP's mixer (BRMIX).", "definitions": "A positive shift is to a higher binding energy. It's that between two peaks of one sample, with one Fermi level, in the limit of few defects. A defect that moves the Fermi level also moves all the peaks together, which isn't counted. A charged defect's own potential is counted, with no screening by free carriers or by a nearby defect of the other sign. The initial-state part is from the Kohn–Sham core level in the ground state, and the screening part is the rest, which is negative where the electrons screen the hole better than at the reference. The final state is the one that an SCF with a closed shell reached, and there are no satellites, widths or intensities. Few atoms lie beside a dilute defect, so a shift doesn't show that its peak could be seen. A small v is a vacancy.", "lab_check": "This method missed its lab check, whose mark was a mean miss of 25%. On 36 shifts of a host's atom with one or two known bonds changed, r²SCAN's mean miss was 0.63 eV, or 56% of the measured shifts' mean size (59% in HSE06 and 52% in PBEsol). Of the 34 that were measured at 0.3 eV or more, it gave 33 the right sign and 1 almost no shift, but it gave the smaller shift of Si–H in silicon the wrong sign. All are lines of O, C, Si, Ge or As, so no metal's line was checked, and none was measured at a lone defect in a bulk crystal. They are of the same bond at a surface, at an interface or in a film, where its strain, screening and charge differ. Our shift was too large in 13 of the 14 where our defect was charged (mostly O–H), and too small in 15 of the 22 where it was neutral. On 6 shifts between two forms of a guest, mostly in heavily doped or implanted samples, r²SCAN's mean miss was 2.55 eV (89%), with every sign right. Most of that miss is from two shifts in SiO₂ between forms of opposite charge, which it made about 2.5 times too large.", "known_error": "In our tests in r²SCAN, a cell about twice as large moved 35 shifts at 16 charged defects by a mean 0.02 eV (1.5% of their mean size) and at most 0.08, and 12 shifts at 6 neutral ones by a mean 0.04 eV (6%) and at most 0.15, at a deep defect in silicon. A cutoff of 600 eV with harder PAW files for the light elements moved 20 shifts by a mean 0.01 eV (0.7%). Like atoms' core levels in the perfect cells differ by up to 0.04 eV, and mostly by under 0.01, so a shift of under 0.1 eV means little. Searching 47 defects again, with three times the random moves, found a state that was over 0.1 eV lower at 5 of their 154 stable charges (3%), all in oxides.", "lines": [{"line": "Rh 3d", "atom": "Rh1", "which": "the defect's own Rh", "neighbours_in_r²SCAN": "4 O at 1.99 to 2.09 Å and 1 Zr at 2.72 Å", "Bader_charge_in_r²SCAN_e": 0.64, "against": "the line of Rh_Zr(-1) in the same crystal", "shift_eV": {"r²SCAN": -3.06, "HSE06": -3.58, "PBEsol": -2.69}, "agreement_between_methods": "The three methods agree on the sign. They span 0.89 eV, or 29% of their mean size.", "parts_in_r²SCAN_eV": {"initial_state": -2.78, "screening": -0.28}, "alignment_and_images_included_in_r²SCAN_eV": -0.32, "reference_sites_in_r²SCAN": [{"neighbours": "6 O at 1.98 to 2.23 Å", "Bader_charge_e": 1.38}]}, {"line": "O 1s", "atom": "O5", "which": "the O whose bonds the defect changes most, or one of several such, which is on or near a site of its own, 2.1 Å from the nearest part of the defect", "neighbours_in_r²SCAN": "2 Zr at 2.02 to 2.14 Å and 1 Rh at 2.09 Å", "Bader_charge_in_r²SCAN_e": -1.23, "against": "the line of O on the same kind of site in the perfect crystal", "shift_eV": {"r²SCAN": -0.76, "HSE06": -0.87, "PBEsol": -0.65}, "shift_from_the_mean_line_of_all_its_sites_eV": {"r²SCAN": -0.99, "HSE06": -1.12, "PBEsol": -0.88}, "agreement_between_methods": "The three methods agree on the sign. They span 0.22 eV, or 29% of their mean size.", "parts_in_r²SCAN_eV": {"initial_state": -0.51, "screening": -0.25}, "alignment_and_images_included_in_r²SCAN_eV": -0.51, "reference_sites_in_r²SCAN": [{"share": 0.5, "neighbours": "4 Zr at 2.15 to 2.27 Å", "Bader_charge_e": -1.36, "shift_from_the_mean_eV": 0.22}, {"is_this_atom's": true, "share": 0.5, "neighbours": "3 Zr at 2.05 to 2.16 Å", "Bader_charge_e": -1.3, "shift_from_the_mean_eV": -0.22}]}, {"line": "Zr 3d", "atom": "Zr6", "which": "the Zr whose bonds the defect changes most, or one of several such, which is on or near a site of its own, 2.7 Å from the nearest part of the defect", "neighbours_in_r²SCAN": "7 O at 2.07 to 2.32 Å and 1 Rh at 2.72 Å", "Bader_charge_in_r²SCAN_e": 2.55, "against": "the line of Zr in the perfect crystal", "shift_eV": {"r²SCAN": -1.06, "HSE06": -1.07, "PBEsol": -0.99}, "agreement_between_methods": "The three methods agree on the sign. They span 0.08 eV, or 8% of their mean size.", "parts_in_r²SCAN_eV": {"initial_state": -0.71, "screening": -0.35}, "alignment_and_images_included_in_r²SCAN_eV": -0.5, "reference_sites_in_r²SCAN": [{"neighbours": "7 O at 2.05 to 2.27 Å", "Bader_charge_e": 2.66}]}], "structure_in_r²SCAN": {"shape": "One Rh lies 0.89 Å from a 7-fold site of Zr, with 4 O at 1.99 to 2.09 Å and 1 Zr at 2.72 Å.", "largest_force_eV_per_Å": 0.03, "triplet_above_the_closed_shell_at_this_structure_and_k_point_eV": 1.42, "nearest_and_most_shifted_atoms": {"columns": "atom, x, y and z (Å from the defect's middle), Bader charge (e), and initial-state shift (eV; O 1s, Rh 3d and Zr 3d) from its own site in the perfect crystal, or for one of the defect's own atoms from its reference", "rows": ["Rh1 0.000 0.000 0.000 +0.64 -2.78", "O2 -0.919 -1.747 -0.276 -1.19 -0.44", "O3 0.983 1.667 0.620 -1.27 -0.42", "O4 1.542 -1.120 0.805 -1.27 -0.30", "O5 -1.568 0.982 -0.982 -1.23 -0.51", "Zr6 -0.237 -2.119 1.683 +2.55 -0.71", "Zr7 2.001 0.439 2.161 +2.60 -0.59", "O8 -1.512 -0.763 2.597 -1.30 -0.50", "O9 -0.465 -0.648 -3.000 -1.23 -0.97", "O10 1.479 1.695 -2.153 -1.29 -0.93", "O11 2.052 -1.278 -2.038 -1.30 -1.16", "O12 -1.985 2.019 1.572 -1.31 -0.44", "Zr13 -0.189 3.041 1.777 +2.65 -0.49", "Zr14 2.428 -2.572 -0.500 +2.65 -0.66", "O15 0.424 1.548 3.209 -1.36 -0.45", "Zr16 2.481 2.587 -0.482 +2.65 -0.65", "Zr17 -2.676 -2.650 -0.443 +2.62 -0.65", "Zr18 0.700 -2.151 -3.475 +2.63 -0.76"]}, "references": {"Rh_Zr(-1)": "One Rh lies 0.30 Å from a 7-fold site of Zr, with 6 O at 1.98 to 2.23 Å."}, "primitive_cell_Å": ["5.1534 0.0000 -0.0098", "0.0000 5.2249 0.0000", "-0.8617 0.0000 5.2606"], "supercell_matrix": [[-1, -2, -1], [1, -2, 1], [-2, 1, 1]], "nearest_image_Å": 12.5}, "run_times": ["r²SCAN relaxation in VASP, with core levels and a triplet's single point, 2 runs (144 atoms): 1,517 to 2,303 s each on 16 vCPUs (AMD EPYC).", "r²SCAN relaxation of the perfect cell in VASP, with core levels and Bader charges (144 atoms): 405 s on 16 vCPUs (AMD EPYC).", "r²SCAN single point in VASP, and its Bader charges in critic2, 3 runs (144 atoms): 174 to 344 s each on 16 vCPUs (AMD EPYC, Intel Xeon).", "r²SCAN single points without a core hole and with each, in VASP, from a semilocal warm-up, 4 runs (144 atoms): 355 to 983 s each on 16 vCPUs (AMD EPYC, Intel Xeon).", "HSE06 single point without a core hole, in VASP, from a semilocal warm-up, 3 runs (144 atoms): 935 to 1,485 s each on 16 vCPUs (AMD EPYC).", "HSE06 single point with a core hole, in VASP, from a semilocal warm-up, 7 runs (144 atoms): 1,057 to 1,429 s each on 16 vCPUs (AMD EPYC).", "PBEsol single points without a core hole and with each, in VASP, from a semilocal warm-up, 4 runs (144 atoms): 239 to 1,453 s each on 16 vCPUs (AMD EPYC).", "PBEsol single point without a core hole, in VASP, from a semilocal warm-up (144 atoms): 140 s on 16 vCPUs (AMD EPYC)."]}